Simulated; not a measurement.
{"formula": "Ti6CSb2", "space_group": "I4/mmm", "property": "electric field gradients and quadrupole couplings", "method": {"name": "r²SCAN", "program": "dft", "known_error": "In our tests on 74 crystals, none a known magnet or with a U, 83 quadrupole couplings lay typically 10% from the measured ones, but small ones can be far off, and in four salts with nearly degenerate d orbitals Fe's Mössbauer splittings were mostly 1.6 to 3 times too large."}, "notes": ["The gradients are for atoms at rest. Vzz is the tensor's principal value of largest size. A coupling is the size of eQVzz/h, for the isotope's tabulated quadrupole moment Q (Stone, IAEA, INDC(NDS)-0833, 2021). A site's number counts its element's sites in the structure's order.", "Spin–orbit coupling is left out, which can move the gradients at and beside Sb. In our tests it moved some heavy elements' by next to nothing, and Bi's in Bi₂Se₃ by over half."], "caution": "Some of these results are doubtful; see the notes after them.", "structure": {"cell": {"a": 5.805, "c": 8.679}, "sites": [["Ti", "4e", 0, 0, 0.246], ["Ti", "8h", 0.2596, 0.2596, 0], ["C", "2a", 0, 0, 0], ["Sb", "4d", 0, 0.5, 0.25]], "relaxed_in": "r²SCAN", "starting_structure": "a calculated one from the Alexandria database"}, "values": {"sites": {"Ti1": {"Vzz_1e21_V_per_m2": -10.7, "asymmetry": 0.0, "isotope": "49Ti", "quadrupole_coupling_size_MHz": 63.9, "highest_NQR_line_MHz": 13.7}, "Ti2": {"Vzz_1e21_V_per_m2": -9.22, "asymmetry": 0.12, "isotope": "49Ti", "quadrupole_coupling_size_MHz": 55.1, "highest_NQR_line_MHz": 11.8}, "C": {"Vzz_1e21_V_per_m2": 0.16, "asymmetry": 0.9}, "Sb": {"Vzz_1e21_V_per_m2": -3.46, "asymmetry": 0.54, "Vzz_axis": "at right angles to c", "isotope": "121Sb", "quadrupole_coupling_size_MHz": 45.4, "highest_NQR_line_MHz": 13.0}}}, "ground_state": {"method": "r²SCAN", "program": "dft", "energy_above_hull_meV_per_atom": 74, "magnetic_order": "antiferromagnetic"}, "notes_on_the_results": {"notes": ["By Löwdin's projections, Sb's p orbital along the axis of Vzz holds 1.30 electrons, and the two across it 1.29 each on average. These counts move charge from anions to cations, so they compare only between sites with like neighbours, and to about 0.03 electron. In our tests an imbalance of under 0.2 electron followed the gradient poorly.", "At Ti1, Ti2 and C, a coarser mesh of k-points may change the gradient by up to a quarter, or by 0.04 × 10²¹ V/m² where it is small.", "The gradients are those of the magnetic state, whose order, uneven filling of the orbitals or slight distortion can give a site a gradient or an asymmetry that the structure's symmetry forbids. Where it makes a site's atoms differ, the largest is given. Vzz runs from −9.22 to −8.82 at Ti2. An NQR line leaves out the hyperfine field of that order, which would split it.", "Where the asymmetry is near 1, Vzz's sign and axis say little.", "The remaining notes are on the crystal's structure and ground state.", "DFT often gives a metal weak moments that the real one lacks, so this one's may not be real.", "In its magnetic order, a distortion strains the crystal by up to 3.0% and shifts atoms by up to 0.06 Å, which is averaged out in the structure that is given."]}, "run_times": {"this_property": ["r²SCAN single point with electric field gradients, 2 runs (18 atoms, spin-polarised): 64 s (294 k-points) and 79 s (640 k-points) on 16 vCPUs (AMD EPYC).", "r²SCAN single point (18 atoms, 300 k-points, spin-polarised): 83 s on 16 vCPUs (AMD EPYC).", "Together these used 60 vCPU-minutes."]}}